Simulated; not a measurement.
{"formula": "Ta4WRu3", "space_group": "I4/mmm", "property": "relaxed structure and formation energy", "method": {"name": "r²SCAN", "program": "dft", "known_error": "On alloys and other crystals with few anions or none in our tests, it missed measured formation enthalpies by 0.05 eV per atom and volumes by 1.5% on average. Its competing phases and elements may have used any of our builds. Put on one zero, their energies agreed within 0.13 meV per atom in nine of ten, but about one magnetic run in fifty ended in another state."}, "notes": ["A learned potential took the relaxation's first steps, and DFT finished it. No distortion of lower symmetry was looked for, except any that an order of spins or orbitals brings, so the crystal may be unstable against one.", "The values with spin–orbit coupling rest on a further run, with no atom moved. All the others leave it out.", "The hull is built from a list of measured and predicted phases of these elements, in the same method. Most of those were relaxed by a learned potential and then loosely by DFT, which in a few left the potential's cell as it was.", "In our tests the cohesive energies of 22 transition metals missed by 0.4 eV per atom on average, and a compound carries its elements' errors in proportion.", "The states at the Fermi level are averaged over about 0.1 eV.", "A label such as Ru1 counts that element's sites, in the structure's order.", "The formation energy is relative to bcc Ta, bcc W and hcp Ru.", "Our list of phases has no other structure of this formula, so none was compared."], "structure": {"cell": {"a": 4.492, "c": 12.652}, "sites": [["Ta", "8g", 0, 0.5, 0.1242], ["W", "2a", 0, 0, 0], ["Ru", "2b", 0, 0, 0.5], ["Ru", "4e", 0, 0, 0.2544]], "relaxed_in": "r²SCAN", "before_relaxation": {"source": "a calculated one from the Alexandria database", "space_group": "I4/mmm", "cell": {"a": 4.522, "c": 12.712}, "sites": [["Ta", "8g", 0, 0.5, 0.1244], ["W", "2a", 0, 0, 0], ["Ru", "2b", 0, 0, 0.5], ["Ru", "4e", 0, 0, 0.254]]}}, "values": {"formation_energy_eV_per_atom": -0.349, "energy_above_hull_meV_per_atom": 29, "cohesive_energy_eV_per_atom": 7.68, "band_gap_eV": 0.0, "states_at_fermi_level_per_eV_per_atom": 0.68, "unenhanced_sommerfeld_coefficient_mJ_per_K2_per_mol_of_atoms": 1.59, "density_g_per_cm3": 15.75, "volume_Å3_per_atom": 15.95, "magnetic_order": "none", "formation_energy_with_spin_orbit_eV_per_atom": -0.355, "band_gap_with_spin_orbit_eV": 0.0, "states_at_fermi_level_with_spin_orbit_per_eV_per_atom": 0.69, "dimensions_of_bonding": 3, "is_polar": false, "nearest_neighbours_Å": {"Ta–Ru": 2.72, "Ta–W": 2.74}, "neighbours": {"Ta": "6 Ru (2 at 2.72, 2 at 2.74 and 2 at 2.79 Å), 2 W at 2.74 Å and 6 Ta (1 at 3.14 and 5 at 3.18 Å)", "W": "8 Ta at 2.74 Å and 6 Ru (4 at 3.18 and 2 at 3.22 Å)", "Ru1": "8 Ta at 2.74 Å, 2 Ru at 3.11 Å and 4 W at 3.18 Å", "Ru2": "8 Ta (4 at 2.72 and 4 at 2.79 Å), 5 Ru (1 at 3.11 and 4 at 3.18 Å) and 1 W at 3.22 Å"}, "lowest_mixture_of_other_formulas": [{"formula": "TaRu", "space_group": "P2/m", "share_of_atoms": 0.5, "formation_energy_eV_per_atom": -0.429, "structure_is_from": "our own calculations"}, {"formula": "Ta2WRu", "space_group": "P4/mmm", "share_of_atoms": 0.5, "formation_energy_eV_per_atom": -0.327, "structure_is_from": "OQMD"}], "energy_above_that_mixture_meV_per_atom": 29}, "notes_on_the_results": {"notes": ["Weak moments appear on a coarse mesh of k-points, but not on the finest."]}, "run_times": {"relaxation_and_ground_state": ["The learned potential PET-MAD, first guess at the structure, which DFT may not use (8 atoms): 11 s on 4 vCPUs (AMD EPYC).", "r²SCAN single point, 12 runs: from 7 s (8 atoms, 243 k-points, light settings) to 43 s (16 atoms, 128 k-points, spin-polarised, light settings) on 4 vCPUs (AMD EPYC), summing to 3.6 min.", "r²SCAN single point, 4 runs (16 atoms, spin-polarised, light settings): from 11 s (128 k-points) to 44 s (144 k-points) on 16 vCPUs (AMD EPYC), summing to 86 s.", "r²SCAN relaxation, 4 runs (8 atoms): from 12 s (288 k-points, spin-polarised, 5 steps) to 34 s (800 k-points, spin-polarised, 6 steps) on 16 vCPUs (AMD EPYC), summing to 90 s.", "r²SCAN single point with band energies (8 atoms, 400 k-points, bands at 172 k-points): 15 s on 4 vCPUs (AMD EPYC).", "r²SCAN single point with density of states (8 atoms, 147 k-points, 1,176-point k-mesh for the density of states): 11 s on 4 vCPUs (AMD EPYC).", "r²SCAN+SOC single point with density of states (8 atoms, 147 k-points, 1,176-point k-mesh for the density of states): 15 s on 16 vCPUs (AMD EPYC).", "Together these used 68 vCPU-minutes."]}}